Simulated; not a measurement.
{"step": "CH3C(O)NCH* + O* → CH3C(O)NC* + OH*", "face": "Ru(0001)", "about": "Part of a network of reactions for the thermal atomic layer deposition of Ru on itself. The slab was cut from the crystal at rev-vdW-DF2's lattice (a = 2.711, c = 4.276 Å), and is 6.4 Å thick, with its lowest 50% of atoms held. In rev-vdW-DF2's tests of this slab with Cl, CO and an adatom, a finer k-mesh than the energies' moved an energy of adsorption by up to 0.01 eV (0.5%), a wider cell (where the site was the same) by 0.01 eV (0.6%), and more held layers by 0.07 eV (3.3%), where the percentages are of those energies' mean size.", "method": "Plane-wave PAW DFT in our DFT code. rev-vdW-DF2 made the structures and vibrations, from starts that learned potentials proposed, and r²SCAN+rVV10, optB88-vdW and RPBE are single points on those structures. optB88-vdW is close kin to rev-vdW-DF2, so their agreement shows little, and RPBE has no dispersion, so it binds large fragments too weakly. A star marks what is adsorbed. Each fragment is alone in its cell on a clean face, where a film that grows is crowded and rough. Energies are electronic, with no zero-point energy unless they say so. The slab is Ru64, with its lowest 32 atoms held, in a cell of 1.02 nm² by 25 Å, with a dipole correction. Its k-mesh is 2×2 shifted for structures and 3×3 shifted for energies, which are extrapolated from a Gaussian smearing of 0.2 eV. Each energy had a search for lower electronic states. rev-vdW-DF2's also tested for a magnet, and the other methods have spin only where it found one. Wavenumbers are with the slab held still, so by the reduced mass the stretch of a bond to one of its atoms is too low, by up to about half where that atom is much the lighter. Reactants and products are each at their lowest found, and apart, from runs that aren't among those timed here. Atoms count as bonded within 1.22 times the sum of their covalent radii plus 0.1 Å, and hollows of different stacking aren't told apart.", "search": "The learned potential PET-MAD began 18 scans and 40 guesses with the bonds half made, and refined the lowest, which it also tried at 24 other places. Another learned potential climbed from 32 copies of the lowest tops. DFT tried 3 of the lowest paths, and a lower one may exist. Moves between sites and conformers are taken to be faster than the step. One calculator jumped between all these structures, which is the likely cause of any warning on its trajectory's energy.", "known_errors": ["Against 15 barriers of small molecules on Ru, Rh, Ir and NiAl, derived from measurements (three are those of functionals that match molecular beams, one of them RPBE), the mean absolute error was 0.41 eV (46% of the mean size) in rev-vdW-DF2, 0.50 (55%) in r²SCAN+rVV10, 0.35 (39%) in optB88-vdW and 0.16 (18%) in RPBE. On average rev-vdW-DF2 put the 7 from the gas 0.56 eV (77%) too low, the 5 splittings on the surface 0.29 eV (31%) too low and the 3 recombinations 0.28 eV (22%) too high. In rev-vdW-DF2, 29 differences between them of over 0.2 eV (0.87 on average) were 58% off, and 86% had the right sign. So rev-vdW-DF2 missed our pass mark (0.2 eV and 25%, with differences under 50% off and 85% right in sign). RPBE met it. Trends between faces are barely tested. No measured case had a halogen, a precursor or a large ligand, or was on Mo or a silicide.", "A random 162 steps were searched again on PET-MAD alone, about three times as hard and from another seed. In rev-vdW-DF2 its top was over 0.1 eV lower (about 14% of a typical barrier) in 24, and that much higher in 11. Only 10 of the lower ones were converged saddles that lead to the products, and those were at most 0.5 eV lower.", "As a test of the program alone, VASP made r²SCAN+rVV10 single points on the same structures for 1099 steps of smaller fragments without spin. Its barriers differed from our DFT code's by a mean 0.004 eV (0.6% of their mean size), and by at most 0.03."], "outcome": "The top is a saddle that was converged on DFT's forces, with a negative curvature along its mode. DFT relaxations from its two sides gave the structures before and after it. Those could stop at 0.05 eV/Å, so either may be a shelf and no true minimum.", "top_above_the_reactants_eV": {"rev-vdW-DF2": 1.76, "r²SCAN+rVV10": 1.82, "optB88-vdW": 1.81, "RPBE": 1.68, "range": "0.14 eV, 8% of their mean size (0.06 eV without RPBE)"}, "reaction_energy_eV": {"rev-vdW-DF2": 0.46, "r²SCAN+rVV10": 0.45, "optB88-vdW": 0.44, "RPBE": 0.23, "range": "0.23 eV, 58% of their mean size (0.02 eV without RPBE)", "signs": "agree"}, "rates": {"about": "By transition-state theory, at kT/h over the highest in free energy of the top and the two sides, with no tunnelling, diffusion or count of equivalent paths. Where two fragments meet, a constant is per site, and is to be multiplied by both coverages. The adsorbate's atoms vibrate harmonically on a rigid slab, with imaginary modes and those under 50 cm⁻¹ raised to that, which understates the entropy of what is loosely bound.", "°C": [200, 300, 400], "forward": {"rev-vdW-DF2_zero_point_change_to_the_top_eV": -0.2, "rev-vdW-DF2_prefactor_over_the_top_at_300_°C_per_s": "5.4e+13", "log10_rate_constant_per_s": {"rev-vdW-DF2": [-3.0, 0.0, 2.1], "r²SCAN+rVV10": [-3.7, -0.6, 1.6], "optB88-vdW": [-3.5, -0.4, 1.8], "RPBE": [-2.2, 0.7, 2.7], "range": [1.5, 1.3, 1.1], "range_without_RPBE": [0.7, 0.6, 0.5]}}, "backward": {"rev-vdW-DF2_zero_point_change_to_the_top_eV": -0.17, "rev-vdW-DF2_prefactor_over_the_top_at_300_°C_per_s": "8.6e+12", "log10_rate_constant_per_s": {"rev-vdW-DF2": [0.9, 3.0, 4.5], "r²SCAN+rVV10": [0.1, 2.3, 4.0], "optB88-vdW": [0.2, 2.4, 4.0], "RPBE": [-0.8, 1.6, 3.4], "range": [1.7, 1.4, 1.1], "range_without_RPBE": [0.8, 0.7, 0.5]}}}, "in_rev-vdW-DF2": {"apart": {"CH3C(O)NCH*": "C to 2 Ru; N to 2 Ru; O to 1 Ru", "O*": "O to 3 Ru", "CH3C(O)NC*": "C to 3 Ru; O to 1 Ru", "OH*": "O to 3 Ru"}, "along_the_path": {"before": {"eV_against_the_top_on_the_structures_mesh": -0.96, "parting_C1–H2_Å": 1.11, "forming_H2–O10_Å": 2.25, "bonded": "C to 3 Ru; N to 1 Ru; O to 1 Ru; O to 3 Ru"}, "top": {"eV_against_the_top_on_the_structures_mesh": 0.0, "parting_C1–H2_Å": 1.5, "forming_H2–O10_Å": 1.32, "bonded": "C to 3 Ru; H to 1 Ru; N to 1 Ru; O to 1 Ru; O to 3 Ru"}, "after": {"eV_against_the_top_on_the_structures_mesh": -1.14, "parting_C1–H2_Å": 4.4, "forming_H2–O10_Å": 0.97, "bonded": "C to 3 Ru; O to 1 Ru; O to 3 Ru"}}, "at_the_top": {"bonds_to_the_slab_Å": {"C1–Ru(s)": [2.0, 2.14, 2.14], "H2–Ru(s)": [1.9], "N3–Ru(s)": [2.31], "O9–Ru(s)": [2.1], "O10–Ru(s)": [2.03, 2.15, 2.17]}, "own_bonds_Å": {"C1–N3": 1.36, "N3–C4": 1.37, "C4–C5": 1.5, "C4–O9": 1.27}, "bader_charge_e": -1.42, "bader_charges_e": {"C1": -0.06, "N3": -1.11, "C4": 1.23, "C5": 0.03, "O9": -1.1, "O10": -0.91}, "work_function_eV": {"clean": 5.3, "with_it": 4.71}, "d_band_centre_of_the_bonded_atoms_when_clean_eV": -1.46, "largest_move_of_a_slab_atom_Å": 0.11, "wavenumbers_cm-1": "1587i 23 59 121 150 186 242 252 271 302 389 448 487 501 557 633 728 851 980 1000 1184 1247 1343 1379 1402 1414 1441 2951 3009 3069", "structure_Å": "C1 0.00 0.00 1.36; H2 -0.82 -1.20 1.74; N3 0.01 1.02 2.25; C4 1.15 1.62 2.72; C5 1.03 2.31 4.05; H6 0.65 1.60 4.80; H7 0.27 3.11 3.95; H8 1.98 2.73 4.35; O9 2.28 1.66 2.13; O10 -1.37 -2.36 1.43; Ru(s) -1.56 -0.69 0.06; Ru(s) 1.30 -0.77 0.05; Ru(s) -0.18 1.68 0.05; Ru(s) 2.56 1.62 0.05; Ru(s) -2.87 -3.07 0.06; Ru(s) -0.10 -3.14 0.05"}}, "run_times": ["a search for a fragment's poses with the learned potential PET-MAD (73 atoms): 292 s on 16 vCPUs (AMD EPYC).", "a search for a step's saddles with the learned potential PET-MAD (74 atoms): 2,076 s on 16 vCPUs (AMD EPYC).", "rev-vdW-DF2 search for a saddle and its ends in our DFT code, with the learned potential PET-MAD choosing the steps, 2 runs (74 atoms): 527 to 761 s each on 16 vCPUs (AMD EPYC).", "rev-vdW-DF2 relaxation of a slab in our DFT code (64 atoms): 29 s on 16 vCPUs (AMD EPYC).", "rev-vdW-DF2 single point on a slab in our DFT code, with a search for lower electronic states, 3 runs (64 to 74 atoms): 18 to 319 s each on 16 vCPUs (AMD EPYC).", "r²SCAN+rVV10 single point on a slab in our DFT code, with a search for lower electronic states, 2 runs (64 to 74 atoms): 115 to 180 s each on 16 vCPUs (AMD EPYC).", "optB88-vdW single point on a slab in our DFT code, with a search for lower electronic states, 2 runs (64 to 74 atoms): 35 to 47 s each on 16 vCPUs (AMD EPYC).", "RPBE single point on a slab in our DFT code, with a search for lower electronic states, 2 runs (64 to 74 atoms): 31 to 56 s each on 16 vCPUs (AMD EPYC).", "searches for saddles and their ends with a learned potential, and not DFT (74 atoms): 21 s on one shared H100.", "rev-vdW-DF2 force constants of an adsorbate by finite differences in our DFT code, 2 runs (74 atoms): 636 to 687 s each on 16 vCPUs (AMD EPYC)."]}